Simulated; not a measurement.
{"property": "core-level binding energies and their shifts (XPS)", "surface": "bare Ti(0001)", "species": "Mo(CO)6 (hexacarbonylmolybdenum), after a reaction on the surface. It is split into C4MoO4 (bonded to the surface's Ti), C (bonded to the surface's Ti), O (bonded to the surface's Ti) and CO (bonded to the surface's Ti). Within the adsorbate 2 Mo–C and 1 C–O bonds opened.", "structure_from": "r²SCAN+rVV10 in our DFT code relaxed it, after a search with a learned potential. That search was for the whole adsorbate and met this product on the way, so other products may lie lower, and the barrier to it wasn't calculated. In that functional it lies at -16.57 eV from the clean slab and the free adsorbate.", "series": ["Core levels of the products of the adsorption of compounds of Mo on bare Ti(0001), changing the ligands", "Core levels of the products of the adsorption of Mo(CO)6 on the close-packed faces of bare metals, changing the metal"], "slab": "The slab was cut from the bulk crystal, with 4 atomic layers. The lowest 2 are held at the bulk's places. Here its cell has 64 Ti, Mo, 6 C and 6 O in all, on 1.19 nm², which makes 0.84 of the added species per nm². This slab's lowest state is magnetic in r²SCAN+rVV10, and more weakly so in RPBE, which wasn't checked against a measurement.", "definition": "A binding energy is the energy that takes one electron out of that atom's core shell, with the other electrons relaxed and the nuclei held, as in the main line of an X-ray photoelectron spectrum (XPS). It counts from the Fermi level. For a shift from a gas, the clean face's work function is added. A shift is this line less the other, so that a positive one is a higher binding energy. Its initial-state part is the change in the depth of the shell's Kohn–Sham level without a hole, and its final-state part is the rest, which is negative where the hole is better screened. Satellites, multiplets and vibrations are left out.", "method": "Plane-wave PAW DFT in VASP 6.6.1, in r²SCAN, RPBE and PBEsol, all on that one structure, with a cutoff of 450 eV, real-space projectors, Gaussian smearing of 0.15 eV, a Γ-centred 3×3 mesh, and the Coulomb kernel cut off across the vacuum. The PAW files are Ti_sv, Mo_sv, C and O. Each energy is the difference of two self-consistent total energies, with and without the hole (ΔSCF). The hole is spherical and has no spin, and the rest of the core is frozen. The runs have no spin. The electron goes to the Fermi level. Our own classical correction, for a charge and its mirror image with the calculated dipole, takes out the repulsion of the hole's periodic images. Charges are Bader's, from critic2, and count the hole's own. They're only a rough guide to a shift, since a hole makes its atom's basin swell, and the border between two atoms of one element moves easily. So a species' gain of Bader electrons overstates what the hole draws from the slab, most of all where its atom is bonded to the surface. A bond here is a distance within about 0.4 Å of the sum of two covalent radii.", "scale": "The calculation gives only differences, so each functional is made to match one measured line of each element, which no shift depends on: Mo 3d5/2 at 227.9 eV from the Fermi level in molybdenum (as given by the X-Ray Data Booklet); O 1s at 539.9 eV in H2O gas (as given by Ozaki et al., 2016); C 1s at 290.84 eV in CH4 gas (as given by Wang and Chong, 2025); Ti 2p3/2 at 453.8 eV from the Fermi level in titanium (as given by the X-Ray Data Booklet).", "known_errors": "Our lab check was on faces of metals, clean and with atoms or small molecules. r²SCAN missed 19 measured shifts of the substrate's own top atoms by 0.07 eV on average, or 20% of their mean size (RPBE by 0.06 eV and PBEsol by 0.06 eV), and by 0.1 at most, and had the right sign in 15 of the 15 of 0.2 eV or more. It missed 34 binding energies by 0.20 eV on average, or 0.05% (RPBE by 0.26 eV and PBEsol by 0.27 eV), and by 0.7 at most. In a change of those from one species or surface to another it missed by 0.29 eV, or 23% of the changes' mean size. That met our own marks. It had no case like this one, with such a species on this sort of substrate, so these values' errors may be larger. A transition metal's own line in a compound is less sure: r²SCAN missed 6 measured shifts of Ti, Cr, Fe and Co between gases by 0.45 eV on average, or 18% (HSE06 by 0.30 eV). The scale of Mo is set in a metallic crystal, and carries over to other materials less well. On such scales r²SCAN's binding energies of gases were off from measurements by -0.1 to +0.1 eV for Sn, -1.2 to -0.3 eV for Ti, -1.1 to -0.3 eV for Cr, +0.3 to +0.4 eV for Fe and +0.2 to +0.9 eV for Co (at most 0.3%), and no other element was tested. A distance between such a line and another element's has that error too, and shifts between like compounds should be surer. On the molecules by which we chose the PAW files, r²SCAN's shifts differed on average from those of all-electron PySCF, whose whole core relaxes, by 0.17 eV for Mo (3%; 4 molecules; 0.04 eV in the final-state part alone), 0.03 eV for O (2%; 8 molecules; 0.05 eV in the final-state part alone), 0.05 eV for C (1%; 10 molecules; 0.03 eV in the final-state part alone) and 0.09 eV for Ti (3%; 3 molecules; 0.10 eV in the final-state part alone). In tests on Al, Cu or Ru, a line moved by 0.02 eV on average and 0.07 at most with the holes twice as far apart, at the same coverage (6 holes, in PBEsol); by 0.01 eV on average and 0.02 at most with a finer k-mesh (6 holes, in PBEsol); by 0.04 eV on average and 0.14 at most with a cutoff of 600 eV and exact projectors (6 holes, in r²SCAN). At the top of a tall species the holes' distance moved one by 0.11 eV. No thicker slab of a metal was tested. No shift of a surface species from a free molecule was checked against measurements, and such a one also has the error of the face's vacuum level. The lines are for this coverage, and include the field of the species in the other cells. In three PBEsol tests outside metals, a quarter of the coverage moved a line by 0.14 to 0.37 eV, or 14 to 27% of the species' change to the vacuum level. A line also depends on its structure: bonds 0.02 Å shorter moved one molecule's Hf 4f by 0.22 eV.", "not_calculated": "The lines of 7 further sorts of atom in or beside the species.", "substrate": {"about": "Its own lines are of a hole in a supercell of 96 atoms of the bulk crystal, at the slab's calculated lattice. The scales' crystals have lattices of their own, so even a pure metal's line can differ a little from the one that sets its scale.", "binding_energy_eV": {"Ti 2p3/2": {"r²SCAN": 453.73, "RPBE": 453.73, "PBEsol": 453.73}}, "clean_face's_work_function_eV": {"r²SCAN": 4.56, "RPBE": 4.31, "PBEsol": 4.49}, "work_function_with_the_species_in_r²SCAN_eV": 4.61}, "lines": [{"line": "Mo 3d5/2", "atom": "Mo1", "which_is": "Mo in C4MoO4, bonded to 4 C, and to 2 Ti of the surface", "atoms_like_it_with_itself": 1, "bond_lengths_ang": {"C": [1.98, 2.11, 2.11, 2.31], "surface Ti": [2.58, 2.62]}, "height_over_the_clean_face's_outermost_heavy_atom_ang": 2.1, "binding_energy_eV": {"r²SCAN": 227.83, "RPBE": 227.81, "PBEsol": 227.79}, "shifts": [{"from": "free Mo(CO)6's Mo bonded to 6 C", "eV": {"r²SCAN": -2.46, "RPBE": -2.59, "PBEsol": -2.51}, "initial-state_part_in_r²SCAN_eV": 0.33, "final-state_part_in_r²SCAN_eV": -2.79}], "in_r²SCAN": {"bader_charge_without_and_with_the_hole_e": [1.03, 0.66], "species'_gain_of_bader_electrons_with_the_hole": 1.01, "correction_for_the_hole's_images_already_included_eV": 0.0}}, {"line": "O 1s", "atom": "O2", "which_is": "O, bonded to 6 Ti of the surface", "atoms_like_it_with_itself": 1, "bond_lengths_ang": {"surface Ti": [2.06, 2.06, 2.06, 2.07, 2.16, 2.23]}, "height_over_the_clean_face's_outermost_heavy_atom_ang": -1.2, "binding_energy_eV": {"r²SCAN": 531.83, "RPBE": 531.82, "PBEsol": 532.06}, "shifts": [{"from": "free Mo(CO)6's O bonded to C", "eV": {"r²SCAN": -3.39, "RPBE": -3.44, "PBEsol": -3.24}, "initial-state_part_in_r²SCAN_eV": -0.51, "final-state_part_in_r²SCAN_eV": -2.88}], "in_r²SCAN": {"bader_charge_without_and_with_the_hole_e": [-1.45, -0.92], "species'_gain_of_bader_electrons_with_the_hole": 0.51, "correction_for_the_hole's_images_already_included_eV": 0.0}}, {"line": "C 1s", "atom": "C3", "which_is": "C, bonded to 6 Ti of the surface", "atoms_like_it_with_itself": 1, "bond_lengths_ang": {"surface Ti": [2.03, 2.04, 2.05, 2.07, 2.12, 2.14]}, "height_over_the_clean_face's_outermost_heavy_atom_ang": -1.2, "binding_energy_eV": {"r²SCAN": 281.8, "RPBE": 282.03, "PBEsol": 282.24}, "shifts": [{"from": "free Mo(CO)6's C bonded to O and Mo", "eV": {"r²SCAN": -7.04, "RPBE": -6.72, "PBEsol": -6.66}, "initial-state_part_in_r²SCAN_eV": -3.72, "final-state_part_in_r²SCAN_eV": -3.32}], "in_r²SCAN": {"bader_charge_without_and_with_the_hole_e": [-2.11, -1.94], "species'_gain_of_bader_electrons_with_the_hole": 0.83, "correction_for_the_hole's_images_already_included_eV": 0.0}}, {"line": "O 1s", "atom": "O4", "which_is": "O in C4MoO4, bonded to C, and to 3 Ti of the surface", "atoms_like_it_with_itself": 3, "bond_lengths_ang": {"C": [1.41], "surface Ti": [2.0, 2.03, 2.2]}, "height_over_the_clean_face's_outermost_heavy_atom_ang": 1.2, "binding_energy_eV": {"r²SCAN": 532.1, "RPBE": 532.09, "PBEsol": 532.3}, "shifts": [{"from": "free Mo(CO)6's O bonded to C", "eV": {"r²SCAN": -3.13, "RPBE": -3.17, "PBEsol": -3.0}, "initial-state_part_in_r²SCAN_eV": -0.3, "final-state_part_in_r²SCAN_eV": -2.83}], "in_r²SCAN": {"bader_charge_without_and_with_the_hole_e": [-1.24, -0.79], "species'_gain_of_bader_electrons_with_the_hole": 0.71, "range_of_the_like_atoms'_initial-state_shifts_from_this_one_eV": [-0.08, 0.04], "correction_for_the_hole's_images_already_included_eV": 0.0}}, {"line": "C 1s", "atom": "C5", "which_is": "C in CO, bonded to O, and to 3 Ti of the surface", "atoms_like_it_with_itself": 1, "bond_lengths_ang": {"O": [1.41], "surface Ti": [2.04, 2.05, 2.12]}, "height_over_the_clean_face's_outermost_heavy_atom_ang": 1.3, "binding_energy_eV": {"r²SCAN": 283.62, "RPBE": 283.7, "PBEsol": 283.96}, "shifts": [{"from": "free Mo(CO)6's C bonded to O and Mo", "eV": {"r²SCAN": -5.22, "RPBE": -5.04, "PBEsol": -4.94}, "initial-state_part_in_r²SCAN_eV": -1.66, "final-state_part_in_r²SCAN_eV": -3.56}], "in_r²SCAN": {"bader_charge_without_and_with_the_hole_e": [-0.66, -0.91], "species'_gain_of_bader_electrons_with_the_hole": 0.94, "correction_for_the_hole's_images_already_included_eV": 0.0}}, {"line": "C 1s", "atom": "C6", "which_is": "C in C4MoO4, bonded to O and Mo, and to 3 Ti of the surface", "atoms_like_it_with_itself": 3, "bond_lengths_ang": {"O": [1.42], "Mo": [2.11], "surface Ti": [2.09, 2.13, 2.16]}, "height_over_the_clean_face's_outermost_heavy_atom_ang": 1.3, "binding_energy_eV": {"r²SCAN": 283.93, "RPBE": 284.04, "PBEsol": 284.28}, "shifts": [{"from": "free Mo(CO)6's C bonded to O and Mo", "eV": {"r²SCAN": -4.91, "RPBE": -4.71, "PBEsol": -4.63}, "initial-state_part_in_r²SCAN_eV": -1.49, "final-state_part_in_r²SCAN_eV": -3.42}], "in_r²SCAN": {"bader_charge_without_and_with_the_hole_e": [-0.54, -0.85], "species'_gain_of_bader_electrons_with_the_hole": 0.95, "range_of_the_like_atoms'_initial-state_shifts_from_this_one_eV": [-0.25, 0.25], "correction_for_the_hole's_images_already_included_eV": 0.0}}, {"line": "O 1s", "atom": "O7", "which_is": "O in C4MoO4, bonded to C", "atoms_like_it_with_itself": 1, "bond_lengths_ang": {"C": [1.15]}, "height_over_the_clean_face's_outermost_heavy_atom_ang": 4.2, "doubt": "The hole draws much of an electron from the slab, although it lies over 4 Å above the surface. That state may be weak in a spectrum, whose main line would then lie higher.", "binding_energy_eV": {"r²SCAN": 532.01, "RPBE": 531.95, "PBEsol": 532.03}, "shifts": [{"from": "free Mo(CO)6's O bonded to C", "eV": {"r²SCAN": -3.22, "RPBE": -3.31, "PBEsol": -3.28}, "initial-state_part_in_r²SCAN_eV": -0.79, "final-state_part_in_r²SCAN_eV": -2.43}], "in_r²SCAN": {"bader_charge_without_and_with_the_hole_e": [-1.15, -0.74], "species'_gain_of_bader_electrons_with_the_hole": 0.88, "correction_for_the_hole's_images_already_included_eV": -0.01}}, {"line": "C 1s", "atom": "C8", "which_is": "C in C4MoO4, bonded to O and Mo", "atoms_like_it_with_itself": 1, "bond_lengths_ang": {"O": [1.15], "Mo": [1.98]}, "height_over_the_clean_face's_outermost_heavy_atom_ang": 3.5, "binding_energy_eV": {"r²SCAN": 285.46, "RPBE": 285.3, "PBEsol": 285.49}, "shifts": [{"from": "free Mo(CO)6's C bonded to O and Mo", "eV": {"r²SCAN": -3.38, "RPBE": -3.45, "PBEsol": -3.42}, "initial-state_part_in_r²SCAN_eV": -0.63, "final-state_part_in_r²SCAN_eV": -2.75}], "in_r²SCAN": {"bader_charge_without_and_with_the_hole_e": [0.85, 0.2], "species'_gain_of_bader_electrons_with_the_hole": 0.94, "correction_for_the_hole's_images_already_included_eV": 0.0}}, {"line": "Ti 2p3/2", "atom": "Ti9", "which_is": "surface Ti bonded to 9 Ti, and to 3 C, O and Mo of the species", "atoms_like_it_with_itself": 1, "bond_lengths_ang": {"Ti": "2.74 to 3.13", "species C": [2.05, 2.11, 2.12], "species O": [2.23], "species Mo": [2.58]}, "height_over_the_clean_face's_outermost_heavy_atom_ang": 0.1, "binding_energy_eV": {"r²SCAN": 454.01, "RPBE": 454.05, "PBEsol": 454.03}, "shifts": [{"from": "the substrate's own line", "eV": {"r²SCAN": 0.29, "RPBE": 0.31, "PBEsol": 0.29}, "initial-state_part_in_r²SCAN_eV": 0.02, "final-state_part_in_r²SCAN_eV": 0.27}], "in_r²SCAN": {"bader_charge_without_and_with_the_hole_e": [1.29, 0.85], "correction_for_the_hole's_images_already_included_eV": 0.0}}, {"line": "Ti 2p3/2", "atom": "Ti10", "which_is": "surface Ti bonded to 9 Ti, and to 2 O and 3 C of the species", "atoms_like_it_with_itself": 1, "bond_lengths_ang": {"Ti": "2.79 to 3.04", "species O": [2.12, 2.13], "species C": [2.13, 2.14, 2.19]}, "height_over_the_clean_face's_outermost_heavy_atom_ang": 0.0, "binding_energy_eV": {"r²SCAN": 453.76, "RPBE": 453.81, "PBEsol": 453.79}, "shifts": [{"from": "the substrate's own line", "eV": {"r²SCAN": 0.03, "RPBE": 0.07, "PBEsol": 0.06}, "initial-state_part_in_r²SCAN_eV": -0.09, "final-state_part_in_r²SCAN_eV": 0.12}], "in_r²SCAN": {"bader_charge_without_and_with_the_hole_e": [1.15, 0.66], "correction_for_the_hole's_images_already_included_eV": 0.0}}, {"line": "Ti 2p3/2", "atom": "Ti11", "which_is": "surface Ti bonded to 10 Ti, and to 2 C, 2 O and Mo of the species", "atoms_like_it_with_itself": 1, "bond_lengths_ang": {"Ti": "2.72 to 3.78", "species C": [2.09, 2.15], "species O": [2.16, 2.2], "species Mo": [2.62]}, "height_over_the_clean_face's_outermost_heavy_atom_ang": -0.1, "binding_energy_eV": {"r²SCAN": 453.82, "RPBE": 453.85, "PBEsol": 453.84}, "shifts": [{"from": "the substrate's own line", "eV": {"r²SCAN": 0.09, "RPBE": 0.12, "PBEsol": 0.1}, "initial-state_part_in_r²SCAN_eV": -0.07, "final-state_part_in_r²SCAN_eV": 0.16}], "in_r²SCAN": {"bader_charge_without_and_with_the_hole_e": [0.91, 0.4], "correction_for_the_hole's_images_already_included_eV": 0.0}}, {"line": "Ti 2p3/2", "atom": "Ti12", "which_is": "surface Ti bonded to 9 Ti, and to 2 C and 2 O of the species", "atoms_like_it_with_itself": 1, "bond_lengths_ang": {"Ti": "2.75 to 3.23", "species C": [2.04, 2.05], "species O": [2.06, 2.12]}, "height_over_the_clean_face's_outermost_heavy_atom_ang": 0.3, "binding_energy_eV": {"r²SCAN": 454.06, "RPBE": 454.09, "PBEsol": 454.07}, "shifts": [{"from": "the substrate's own line", "eV": {"r²SCAN": 0.34, "RPBE": 0.35, "PBEsol": 0.34}, "initial-state_part_in_r²SCAN_eV": 0.25, "final-state_part_in_r²SCAN_eV": 0.09}], "in_r²SCAN": {"bader_charge_without_and_with_the_hole_e": [1.26, 0.78], "correction_for_the_hole's_images_already_included_eV": 0.0}}], "agreement_of_the_functionals": {"shifts_whose_sign_they_agree_on": 10, "shifts_whose_sign_they_disagree_on": 0, "other_shifts_within_0.1_eV_of_zero_in_one_or_more": 2, "their_mean_span": "0.14 eV, or 5% of the shifts' mean size"}, "clean_face's_top_atoms'_binding_energies_in_r²SCAN_eV": ["Ti bonded to 9 Ti, 0.0 Å deep: 453.67", "Ti bonded to 12 Ti, 2.2 Å deep: 453.67"], "structure": {"about": "In Å, with z along the outward normal. The atoms with lines are numbered, and the rest of the species and the slab's nearest atoms follow.", "cell_ang": [[11.71, 0.0, 0.0], [-5.855, 10.141, 0.0], [0.0, 0.0, 22.0]], "atoms": ["Mo1 0.00 0.00 0.00", "O2 -1.13 0.49 -3.23", "C3 0.29 -2.14 -3.28", "O4 0.34 3.03 -0.84", "C5 -2.59 -0.45 -0.80", "C6 1.89 0.50 -0.80", "O7 2.00 -1.10 2.14", "C8 1.21 -0.68 1.41", "Ti9 -1.11 -1.31 -1.92", "Ti10 1.78 -1.23 -2.04", "Ti11 0.57 1.31 -2.20", "Ti12 -2.26 1.34 -1.74", "O 3.13 -0.19 -0.75", "C 0.35 -2.00 -0.58", "O 1.52 -2.82 -0.66", "C -0.70 2.10 -0.65", "O -3.79 0.30 -0.71", "Ti 1.78 3.84 -1.96", "Ti 1.76 -3.03 -4.37", "Ti 0.21 -3.71 -1.92", "Ti -1.14 3.84 -1.97", "Ti -1.22 -2.98 -4.36", "Ti 0.27 -0.44 -4.41", "Ti -1.18 2.21 -4.38", "Ti -2.62 -0.34 -4.40", "Ti 4.56 -1.05 -1.97", "Ti -5.21 1.26 -1.91", "Ti 3.35 1.38 -2.12", "Ti -4.07 -1.29 -2.06", "Ti 3.09 -3.77 -1.87", "Ti 1.89 2.24 -4.39", "Ti 3.21 -0.31 -4.36", "Ti -2.75 -3.86 -2.09", "Ti -4.05 3.85 -2.31", "Ti -4.04 2.07 -4.34", "Ti -5.57 4.69 -4.38"]}, "run_times": ["the ground state of a slab in VASP, in PBEsol and then RPBE and then r²SCAN (77 atoms): 3,656 s on 16 vCPUs (AMD EPYC).", "a core hole of a slab in VASP, in PBEsol and then RPBE and then r²SCAN, 12 runs (77 atoms): 3,725 to 6,372 s each on 16 vCPUs (AMD EPYC, Intel Xeon)."]}